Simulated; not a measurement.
{"material": "amorphous C₆₃H₂₂Si₈N₇ at 1.987 g/cm³", "nominal_atomic_percent": {"C": 63.0, "H": 22.0, "N": 7.0, "Si": 8.0}, "how_its_cells_were_made": "Learned potentials (NEPs) cooled 6 melts of about 117 atoms (starting temperature 3900 to 4000 K) at 8.8 to 140 K/ps, at the stated density. Of several coolings of each, the amorphous one of lowest energy was annealed by the learned potential PET-MAD. The amorphous ones were 5 from NEP89. VASP, in r²SCAN+rVV10 without spin, then relaxed each glass's atoms at 0 K. Springs hindered gas molecules from forming while it was hot. The density is an input. So fast a quench leaves far more dangling bonds than a real film has, and the composition may really crystallise or unmix.", "remarks": ["Some of these results are doubtful; see the notes after them."], "cells": 5, "density": {"method": "It's an input.", "g_per_cm3": 1.99}, "pressure": {"method": "The static pressure at that density, in r²SCAN+rVV10 by our DFT code.", "known_error": "It was within 1.5 GPa of VASP's in 19 films. It depends on the quench, and isn't a prediction of a deposited film's stress.", "gpa": 0.6}, "thermal_conductivity": {"method": "Calculated by the harmonic theory of Allen and Feldman, in r²SCAN+rVV10 without spin, by our plane-wave PAW DFT code. That relaxed each cell's atoms again at its volume, to 0.003 eV/Å, and found its force constants by perturbation theory, at 500 eV and the k-point (¼, ¼, ¼). They were interpolated to 4×4×4 wavevectors. The long-ranged forces of the Born charges are left out in every cell, and the levels there are smeared by 0.05 eV. A mode's diffusivity sums its couplings to the others by the heat flux, and we gave that sum's delta function a Gaussian's standard deviation of 2.3 to 2.4 meV, which is four spacings of the lower half of the modes. The modes have Bose–Einstein statistics, and the structure is frozen at every temperature. Anharmonicity, the long free paths of sound waves, any electrons' heat and a film's interfaces are left out.", "known_error": "It failed its check, and can read far too low. For 17 films of silicon nitride, silicon and carbon at room temperature, it gave a median 0.7 of the measured value, and 0.4 to 1.0 for eight in ten. It told them apart no better than one constant does. Hydrogenated silicon came out at a third of the measured value, and a bulk diamond-like carbon at under a tenth. Three carbon films read 0.8 to 1.5 at room temperature, and 0.4 to 0.9 at 100 K.", "numerical_tests": "In tests on ten networks' cells, more k-points moved the value at 300 K by 1% or less, and the Born charges' forces by up to 3%. Twice the atoms raised silicon's by 11%. VASP's force constants, with our own sum, agreed within about 1% in one cell.", "cautions": ["Some of these results are doubtful; see the notes after them."], "at_300_k_w_per_m_k": 1.02, "its_standard_error_over_the_cells": 0.04, "by_cell_at_300_k_w_per_m_k": {"1": 1.02, "2": 1.01, "3": 0.91, "4": 1.01, "5": 1.13}, "thermal_diffusivity_at_300_k_mm2_per_s": 0.593, "by_temperature_w_per_m_k": {"100 K": 0.361, "150 K": 0.575, "200 K": 0.755, "250 K": 0.901, "300 K": 1.02, "400 K": 1.19, "500 K": 1.29, "600 K": 1.37}, "notes_on_the_results": {"cautions": ["In cells 1 and 5, halving or doubling the Gaussian changes the value at 100 K by 10 to 11%.", "Cell 5: Its response to a field was very uneven, or off by over 10% by the program's estimate, so it was run again without the field."]}}, "minimum_thermal_conductivity": {"method": "Cahill and Pohl's formula, for comparison, with the speeds of sound from Voigt's averages of VASP's r²SCAN+rVV10 elastic constants. For those a learned potential proposed how the ions follow a strain.", "known_error": "For 17 films, the value at 300 K was a median 0.75 of the measured one, and 0.55 to 1.5 for eight in ten. It told them apart no better than one constant does.", "longitudinal_and_transverse_speeds_km_per_s": [9.03, 5.19], "at_300_k_w_per_m_k": 1.7, "at_high_temperature_w_per_m_k": 2.5}, "thermodynamics": {"method": "Our harmonic sums over the same r²SCAN+rVV10 modes of our DFT code, at constant volume.", "known_error": "They weren't checked against measurements. They leave out anharmonicity, expansion, the glass transition and the configurational entropy.", "heat_capacity_j_per_g_k": {"100 K": 0.207, "150 K": 0.375, "200 K": 0.544, "250 K": 0.709, "300 K": 0.865, "400 K": 1.14, "500 K": 1.35, "600 K": 1.51}, "vibrational_entropy_at_300_k_j_per_k_and_mole_of_atoms": 7.03, "zero_point_energy_mev_per_atom": 182.0}, "vibrations": {"method": "Our sums over the same harmonic r²SCAN+rVV10 modes and Allen–Feldman diffusivities of our DFT code, with the cells pooled. A participation ratio is 1 where all atoms share a mode's energy equally.", "known_error": "They weren't checked against measurements. In four cells of various glasses, VASP's wavenumbers agreed within about 5 cm⁻¹ (root mean square). So small a cell describes the lowest band poorly, and overstates a localised mode's participation ratio.", "columns": ["per cent of the modes", "their mean diffusivity in mm²/s", "per cent of the conductivity at 300 K", "their mean participation ratio at Γ"], "by_wavenumber_per_cm": {"0 to 200": [6.6, 1.007, 28.2, 0.34], "200 to 400": [13.6, 0.693, 35.0, 0.37], "400 to 600": [13.3, 0.567, 21.3, 0.39], "600 to 800": [13.9, 0.4, 10.6, 0.35], "800 to 1000": [12.9, 0.216, 3.3, 0.2], "1000 to 1200": [10.1, 0.152, 1.0, 0.18], "1200 to 1400": [11.5, 0.108, 0.4, 0.16], "1400 to 1600": [9.0, 0.062, 0.1, 0.12], "1600 to 1800": [1.5, 0.017, 0.0, 0.05], "1800 to 2000": [0.2, 0.0, 0.0, 0.02], "2000 to 2200": [0.1, 0.0, 0.0, 0.01], "2200 to 2400": [0.2, 0.0, 0.0, 0.01], "2600 to 2800": [0.1, 0.0, 0.0, 0.01], "2800 to 3000": [1.2, 0.001, 0.0, 0.01], "3000 to 3200": [4.6, 0.001, 0.0, 0.01], "3200 to 3400": [1.0, 0.001, 0.0, 0.01], "3400 to 3600": [0.3, 0.0, 0.0, 0.01]}}, "notes_on_the_results": {"remarks": ["1 of the 6 melts ended with crystallites or stacked layers, and is left out."]}, "run_times": ["r²SCAN+rVV10 relaxation, perturbation theory and Allen–Feldman sums in our DFT code, 5 runs (116 to 118 atoms): 520 to 671 s each on 16 vCPUs (AMD EPYC).", "r²SCAN+rVV10 relaxation, perturbation theory with a field and Allen–Feldman sums in our DFT code (117 atoms): 785 s on 16 vCPUs (AMD EPYC)."]}